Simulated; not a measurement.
{"formula": "Ag2CdSiTe4", "space_group": "I-42m", "property": "relaxed structure and formation energy", "method": {"name": "r²SCAN+rVV10", "program": "dft", "known_error": "On compounds with a large volume per atom in our tests, it missed measured formation enthalpies by 0.06 eV per atom and volumes by 1.7% on average. Its competing phases and elements may have used any of our builds. Put on one zero, their energies agreed within 0.13 meV per atom in nine of ten, but about one magnetic run in fifty ended in another state."}, "notes": ["A learned potential took the relaxation's first steps, and DFT finished it. No distortion of lower symmetry was looked for, except any that an order of spins or orbitals brings, so the crystal may be unstable against one.", "The values with spin–orbit coupling rest on a further run, with no atom moved. All the others leave it out.", "The hull is built from a list of measured and predicted phases of these elements, in the same method. Most of those were relaxed by a learned potential and then loosely by DFT, which in a few left the potential's cell as it was.", "In our tests the cohesive energies of 22 transition metals missed by 0.4 eV per atom on average, and a compound carries its elements' errors in proportion.", "The formation energy is relative to fcc Ag, hcp Cd, diamond Si and trigonal Te.", "Our list of phases has no other structure of this formula, so none was compared.", "r²SCAN+rVV10 puts Cu's and Ag's filled d levels too high, so such a compound's gap is typically 0.6 to 1.1 eV too narrow, and can close.", "With spin–orbit coupling a gap in r²SCAN+rVV10 is usually too narrow, so it needn't be nearer the real one than the gap without."], "caution": "Some of these results are doubtful; see the notes after them.", "structure": {"cell": {"a": 6.269, "c": 12.613}, "sites": [["Ag", "4d", 0, 0.5, 0.25], ["Cd", "2a", 0, 0, 0], ["Si", "2b", 0, 0, 0.5], ["Te", "8i", 0.2276, 0.2276, 0.3785]], "relaxed_in": "r²SCAN+rVV10", "before_relaxation": {"source": "a calculated one, made by putting other elements into a structure from the Materials Project or the Crystallography Open Database and relaxing it with the learned potential PET-OMat", "space_group": "I-42m", "cell": {"a": 6.368, "c": 12.771}, "sites": [["Ag", "4d", 0, 0.5, 0.25], ["Cd", "2a", 0, 0, 0], ["Si", "2b", 0, 0, 0.5], ["Te", "8i", 0.227, 0.227, 0.378]]}}, "values": {"formation_energy_eV_per_atom": -0.179, "energy_above_hull_meV_per_atom": 13, "cohesive_energy_eV_per_atom": 2.99, "band_gap_eV": 0.66, "gap_is_direct": true, "least_direct_gap_eV": 0.66, "density_g_per_cm3": 5.81, "volume_Å3_per_atom": 30.98, "magnetic_order": "none", "formation_energy_with_spin_orbit_eV_per_atom": -0.171, "band_gap_with_spin_orbit_eV": 0.47, "least_direct_gap_with_spin_orbit_eV": 0.47, "dimensions_of_bonding": 3, "is_polar": false, "nearest_neighbours_Å": {"Si–Te": 2.53, "Ag–Te": 2.75, "Cd–Te": 2.86}, "neighbours": {"Ag": "4 Te at 2.75 Å [AgTe₄ tetrahedron]", "Cd": "4 Te at 2.86 Å [CdTe₄ tetrahedron, angles 107 to 115°]", "Si": "4 Te at 2.53 Å [SiTe₄ tetrahedron]", "Te": "1 Si at 2.53 Å, 2 Ag at 2.75 Å and 1 Cd at 2.86 Å"}, "lowest_mixture_of_other_formulas": [{"formula": "Ag8SiTe6", "space_group": "Pmn2_1", "share_of_atoms": 0.469, "formation_energy_eV_per_atom": -0.085, "structure_is_from": "Alexandria"}, {"formula": "SiTe2", "space_group": "P2_1/c", "share_of_atoms": 0.281, "formation_energy_eV_per_atom": -0.082, "structure_is_by_analogy": true}, {"formula": "CdTe", "space_group": "F-43m", "share_of_atoms": 0.25, "formation_energy_eV_per_atom": -0.517, "structure_is_from": "the Materials Project"}], "energy_above_that_mixture_meV_per_atom": 13}, "notes_on_the_results": {"notes": ["With a gap as narrow as this crystal's, r²SCAN+rVV10 can put the wrong valley lowest, as it does in Ge.", "Through its 4 Te, Ag shares corners with 4 Ag (Ag–Te–Ag 107°), 4 Cd and 4 Si. Through its 4 Te, Cd shares corners with 8 Ag and 4 Si. Through its 4 Te, Si shares corners with 8 Ag and 4 Cd.", "The relaxed crystal is itself among the listed phases, one from Alexandria.", "No moments survive from a start with parallel spins.", "The band gap is direct, at Γ."]}, "run_times": {"relaxation_and_ground_state": ["The learned potential PET-MAD, first guess at the structure, which DFT may not use (8 atoms): 15 s on 4 vCPUs (AMD EPYC).", "r²SCAN+rVV10 single point, 4 runs (8 atoms): from 9 s (147 k-points) to 16 s (6×6×6 k-mesh) on 4 vCPUs, summing to 45 s.", "r²SCAN+rVV10 relaxation (8 atoms, 75 k-points, 5 steps): 13 s on 4 vCPUs (Intel Xeon 6975P-C).", "r²SCAN+rVV10 single point with band energies, 4 runs (8 atoms, 5×5×5 k-mesh): from 11 s (bands at 11 k-points) to 24 s (bands at 61 k-points) on 4 vCPUs (AMD EPYC), summing to 60 s.", "r²SCAN+rVV10+SOC single point with band energies, 2 runs (8 atoms, 75 k-points): 12 s (bands at 8 k-points) and 18 s (with a search for the band edges over many further k-points) on 16 vCPUs (AMD EPYC).", "Together these used 17 vCPU-minutes."]}}